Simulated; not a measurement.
{"formula": "HfCoIrGa", "space_group": "F-43m", "property": "altermagnetism and spin splitting", "method": {"name": "r²SCAN", "program": "dft", "known_error": "Its classing of a given order agreed with a second analysis for all 137 antiferromagnets in our tests, so it is as sure as the calculated order and structure."}, "notes": ["The values leave out spin–orbit coupling.", "The remaining notes are on the crystal's structure and ground state.", "r²SCAN can give a metal moments that are too large, or that the real one lacks, and can choose the wrong order."], "values": {"is_altermagnet": false, "largest_spin_moment_within_a_sphere_μB": 1.47}, "structure": {"cell": {"a": 6.192}, "sites": [["Hf", "4a", 0, 0, 0], ["Co", "4c", 0.25, 0.25, 0.25], ["Ir", "4d", 0.75, 0.75, 0.75], ["Ga", "4b", 0.5, 0.5, 0.5]], "relaxed_in": "r²SCAN", "starting_structure": "a calculated one from the Alexandria database"}, "ground_state": {"method": "r²SCAN", "program": "dft", "energy_above_hull_meV_per_atom": 0, "magnetic_order": "antiferromagnetic"}, "notes_on_the_results": {"notes": ["In the calculated order, spins are opposed in 2/3 of the Co–Co pairs at 4.38 Å and in none at 6.19 Å. The real crystal's pattern can be another.", "It isn't an altermagnet, since a translation takes one spin's atoms to the other's, which makes the two spins' bands the same at every k-point. None of the orders that were searched is one."]}}